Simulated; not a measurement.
{"formula": "Cu2MoS4", "space_group": "P-42m", "property": "point defect", "of": {"defect": "Nb on Mo's site"}, "method": {"name": "DD-RSH-CAM supercell at one k-point, with the atoms held where r²SCAN+rVV10 left them after a search in PBEsol, and corrected for its size", "program": "VASP 6.6.1, with our DFT code for the band gap and the permittivities, and pydefect 0.10.1 for the correction", "known_error": "Four deep acceptors' levels were 0.4 to 1.2 eV deeper than measured."}, "notes": ["Charges from +1 to −1 were calculated, in a supercell of 56 atoms whose images lie 10.7 Å apart. There, at one mean-value k-point, away from Γ, VASP relaxed nine defect structures with PBEsol, and then, with r²SCAN+rVV10, the best at each charge that the defect held. A relaxation stops, often at its first step in the second functional, once it is predicted to gain under 4 meV more in the first or 8 meV in the second, and that gain is counted. One that runs out of steps may have up to 50 meV left. The size correction (after Kumagai and Oba) uses a static permittivity of 5.0 to 7.7 by axis.", "Where Nb has a partly filled d or f shell, its levels are less sure, since its structures and spins come from semilocal functionals, and a hybrid too can misplace such a shell.", "Each charge's spin was chosen at a k-point that splits degenerate levels, and in PBEsol unless another came close there, so a higher one may be the true one. Only the nearest neighbours are listed, so longer bonds may be left out.", "The remaining notes are on the crystal's structure and ground state.", "r²SCAN+rVV10 puts Cu's and Ag's filled d levels too high, so such a compound's gap is typically 0.6 to 1.1 eV too narrow, and can close."], "caution": "Some of these results are doubtful; see the notes after them.", "structure": {"cell": {"a": 5.36, "c": 5.166}, "sites": [["Cu", "2e", 0.5, 0, 0], ["Mo", "1a", 0, 0, 0], ["S", "4n", 0.2404, 0.2404, 0.2494]], "relaxed_in": "r²SCAN+rVV10", "starting_structure": "a calculated one from the Alexandria database"}, "values": {"host_band_gap_eV": 2.27, "stable_charges": [1, 0, -1], "transition_levels": [{"charges": "+1/0", "above_valence_band_eV": 0.39, "below_conduction_band_eV": 1.88}, {"charges": "0/-1", "above_valence_band_eV": 0.67, "below_conduction_band_eV": 1.6}]}, "ground_state": {"method": "r²SCAN+rVV10", "program": "our DFT code", "energy_above_hull_meV_per_atom": 75, "magnetic_order": "none"}, "notes_on_the_results": {"notes": ["VASP then ran DD-RSH-CAM on three of the defect's structures and on the perfect cell, with the atoms held. Those are the states that were stable in r²SCAN or might become so, with any other spin that lay lowest in PBEsol but that neither of the two could hold, and the hybrid hasn't tested any other charge. The valence-band top is the perfect cell's highest level, moved by r²SCAN's step from its k-point to the true top, and the gap of 2.3 eV is DD-RSH-CAM's by our DFT code. DD-RSH-CAM's share of exact exchange falls from 100% at short range to 16% at long range, which is the inverse of the crystal's electronic permittivity, and is half way between at 0.4 Å. Where a band edge is made of d levels whose shell isn't full, DD-RSH-CAM's gap can be far too wide: by 1 to 3 eV in the monoxides from MnO to NiO (Liu et al., 2020, J. Phys.: Condens. Matter 32, 015502). In our tests it is 0.7 eV too wide in TiO₂, whose shell is empty, and in LiCoO₂, whose cobalt has no moment, it is 6.5 eV where HSE06 gives 4.2. In our tests DD-RSH-CAM gives Cu₂O its measured gap, but makes those of CuCl, CuBr and CuI 0.5 to 0.8 eV too wide.", "As the Fermi level rises through the gap, the defect's charge goes from +1 to 0, then −1. (+1/0) lies 0.39 eV above the valence-band top and 1.88 eV below the conduction-band bottom. (0/−1) lies 0.67 eV above the valence-band top and 1.60 eV below the conduction-band bottom.", "Counting from the valence-band top, the study from r²SCAN+rVV10's energies, in HSE06's gap of 1.8 eV, has (0/−1) at 0.76 eV. That puts (0/−1) 1.07 eV below HSE06's conduction-band bottom.", "At a charge of −1, it has 4 S at 2.31 Å and 4 Cu at 2.71 Å, where Mo had 4 S at 2.23 Å and 4 Cu at 2.68 Å. At a charge of 0, with one unpaired electron and 38% of the atoms' spin on two S and one Nb, it has 4 S at 2.31 Å and 4 Cu at 2.71 Å, where Mo had 4 S at 2.23 Å and 4 Cu at 2.68 Å. At a charge of +1, with two unpaired electrons and 73% of the atoms' spin on two Cu, it has 4 S at 2.31 Å and 4 Cu at 2.71 Å, where Mo had 4 S at 2.23 Å and 4 Cu at 2.68 Å.", "At a charge of +1, DD-RSH-CAM leaves a force of 1.9 eV/Å, net of any in the perfect cell, on an atom, so that state might gain up to some tenths of an eV by relaxing.", "The remaining notes are on the crystal's structure and ground state.", "Another structure of this formula, one built by analogy with a form of Cu₂WS₄, in space group I-42m, lies 7 meV per atom below the crystal."]}, "run_times": {"this_property": ["Our DFT code, r²SCAN DFPT permittivity and Born charges with their ground state (7 atoms, 96 k-points, further k-points of its own for the field's response): 29 s on 4 vCPUs (AMD EPYC).", "Our DFT code, RPA@r²SCAN dielectric matrix at one q-point with its ground state (7 atoms, 4 k-points, 1,332 empty bands, 150 eV screening cutoff): 14 s on 16 vCPUs (AMD EPYC).", "Our DFT code, DD-RSH-CAM single point (7 atoms, 108 k-points): 52 s on 16 vCPUs (Intel Xeon).", "Our DFT code, DD-RSH-CAM's screened stand-in single point with band energies (7 atoms, 108 k-points, bands at 7 k-points): 2.5 min on 16 vCPUs (Intel Xeon).", "Our DFT code, r²SCAN single point, 2 runs (7 atoms): 6 s (54 k-points) and 12 s (250 k-points) on 4 vCPUs (AMD EPYC).", "Our DFT code, r²SCAN single point with band energies, 2 runs (7 atoms, 54 k-points): 8 s (bands at 62 k-points) and 10 s (bands at 24 k-points) on 4 vCPUs (AMD EPYC).", "Our DFT code, HSE06 single point with band energies (7 atoms, 108 k-points, bands at 7 k-points): 61 s on 16 vCPUs (AMD EPYC).", "Our DFT code, r²SCAN single point with band energies (7 atoms, 128 k-points, bands at 4 k-points): 7 s on 4 vCPUs (Intel Xeon).", "Our DFT code, r²SCAN DFPT Γ-point phonons, permittivity and Born charges with their ground state (7 atoms, 96 k-points, further k-points of its own for the field's response): 15 s on 16 vCPUs (AMD EPYC).", "pydefect, finite-size charge corrections, 17 runs: 2 to 3 s each on 4 vCPUs (AMD EPYC), summing to 40 s.", "Its runs, timed or not, include those on the perfect crystal, and the semilocal search for the defect's structures."]}}